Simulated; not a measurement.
{"formula": "Rb2K2HgAs2", "space_group": "R-3m", "property": "electric field gradients and quadrupole couplings", "method": {"name": "r²SCAN+rVV10", "program": "dft", "known_error": "These runs use's own PAW data, which differ from the ground state's."}, "notes": ["The gradients are for atoms at rest. Vzz is the tensor's principal value of largest size. A coupling is the size of eQVzz/h, for the isotope's tabulated quadrupole moment Q (Stone, IAEA, INDC(NDS)-0833, 2021).", "Spin–orbit coupling is left out, which can move the gradients at and beside Hg. In our tests it moved some heavy elements' by next to nothing, and Bi's in Bi₂Se₃ by over half.", "We haven't compared a gradient at Hg with measurement, so the known error doesn't cover it.", "The remaining notes are on the crystal's structure and ground state.", "Without spin–orbit coupling, a narrow gap in r²SCAN+rVV10 of a compound of Sb, Te, Hg or Tl can be too wide as well as too narrow."], "values": {"sites": {"Rb": {"Vzz_1e21_V_per_m2": 6.95, "asymmetry": 0.0, "isotope": "87Rb", "quadrupole_coupling_size_MHz": 22.4, "highest_NQR_line_MHz": 11.2}, "K": {"Vzz_1e21_V_per_m2": 0.41, "asymmetry": 0.0, "isotope": "39K", "quadrupole_coupling_size_MHz": 0.597, "highest_NQR_line_MHz": 0.298}, "Hg": {"Vzz_1e21_V_per_m2": -71.0, "asymmetry": 0.0, "Vzz_axis": "along c (towards a neighbouring As)", "isotope": "201Hg", "quadrupole_coupling_size_MHz": 665, "highest_NQR_line_MHz": 332}, "As": {"Vzz_1e21_V_per_m2": 15.1, "asymmetry": 0.0, "isotope": "75As", "quadrupole_coupling_size_MHz": 114, "highest_NQR_line_MHz": 56.8}}}, "structure": {"cell": {"a": 5.876, "c": 27.571}, "sites": [["Rb", "6c", 0, 0, 0.3862], ["K", "6c", 0, 0, 0.2077], ["Hg", "3a", 0, 0, 0], ["As", "6c", 0, 0, 0.0902]], "relaxed_in": "r²SCAN+rVV10", "starting_structure": "a calculated one from the Open Quantum Materials Database"}, "ground_state": {"method": "r²SCAN+rVV10", "program": "dft", "energy_above_hull_meV_per_atom": 4, "magnetic_order": "none"}, "run_times": {"this_property": ["r²SCAN+rVV10 single point with electric field gradients (7 atoms, 196 k-points): 12 s on 4 vCPUs (Intel Xeon)."]}}